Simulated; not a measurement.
{"formula": "Na2ScGaI6", "space_group": "R3", "property": "electric field gradients and quadrupole couplings", "method": {"name": "r²SCAN+rVV10", "program": "dft", "known_error": "In our tests on 74 crystals, 83 quadrupole couplings of various elements lay typically 10% from the measured ones, and within 25% four times in five, though small ones can be far off."}, "notes": ["The gradients are for atoms at rest. Vzz is the tensor's principal value of largest size. A coupling is the size of eQVzz/h, for the isotope's tabulated quadrupole moment Q (Stone, IAEA, INDC(NDS)-0833, 2021). A site's number counts its element's sites in the structure's order.", "Spin–orbit coupling is left out, which can move the gradients at and beside I. In our tests it moved some heavy elements' by next to nothing, and Bi's in Bi₂Se₃ by over half.", "The remaining notes are on the crystal's structure and ground state.", "The gap of a halide in r²SCAN+rVV10 is typically 25 to 35% too narrow, by our tests."], "values": {"sites": {"Na1": {"Vzz_1e21_V_per_m2": 0.123, "asymmetry": 0.0, "isotope": "23Na", "quadrupole_coupling_size_MHz": 0.308, "highest_NQR_line_MHz": 0.154}, "Na2": {"Vzz_1e21_V_per_m2": 0.011, "asymmetry": 0.0, "isotope": "23Na", "quadrupole_coupling_size_MHz": 0.029, "highest_NQR_line_MHz": 0.014}, "Sc": {"Vzz_1e21_V_per_m2": -0.025, "asymmetry": 0.0, "isotope": "45Sc", "quadrupole_coupling_size_MHz": 0.134, "highest_NQR_line_MHz": 0.029}, "Ga": {"Vzz_1e21_V_per_m2": 0.021, "asymmetry": 0.0, "isotope": "69Ga", "quadrupole_coupling_size_MHz": 0.089, "highest_NQR_line_MHz": 0.044}, "I1": {"Vzz_1e21_V_per_m2": 21.3, "asymmetry": 0.49, "Vzz_axis": "towards a neighbouring Sc", "isotope": "127I", "quadrupole_coupling_size_MHz": 354, "highest_NQR_line_MHz": 102}, "I2": {"Vzz_1e21_V_per_m2": 21.3, "asymmetry": 0.47, "Vzz_axis": "at 16° to its shortest bond (to Sc)", "isotope": "127I", "quadrupole_coupling_size_MHz": 354, "highest_NQR_line_MHz": 102}}}, "structure": {"cell": {"a": 7.739, "c": 21.189}, "sites": [["Na", "3a", 0, 0, 0], ["Na", "3a", 0, 0, 0.4884], ["Sc", "3a", 0, 0, 0.6762], ["Ga", "3a", 0, 0, 0.1844], ["I", "9b", 0.0186, 0.3662, 0.4193], ["I", "9b", 0.0316, 0.6673, 0.2602]], "relaxed_in": "r²SCAN+rVV10", "starting_structure": "a calculated one from the Alexandria database"}, "ground_state": {"method": "r²SCAN+rVV10", "program": "dft", "energy_above_hull_meV_per_atom": 64, "magnetic_order": "none"}, "notes_on_the_results": {"notes": ["By Löwdin's projections, I1's p orbital along the axis of Vzz holds 1.71 electrons, and the two across it 1.87 each on average; I2's p orbital along the axis of Vzz holds 1.69 electrons, and the two across it 1.87 each on average. These counts move charge from anions to cations, so they compare only between sites with like neighbours, and to about 0.03 electron. In our tests an imbalance of under 0.2 electron followed the gradient poorly."]}, "run_times": {"this_property": ["r²SCAN+rVV10 single point with electric field gradients (10 atoms, 100 k-points): 52 s on 4 vCPUs (Intel Xeon).", "r²SCAN+rVV10 single point (10 atoms, 100 k-points): 60 s on 4 vCPUs (Intel Xeon).", "Together these used 7.5 vCPU-minutes."]}}